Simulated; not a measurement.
{"formula": "Tl4Ta2S11", "space_group": "P-1", "property": "band gap", "method": {"name": "HSE06, without phonons or spin–orbit coupling, but for the values that name the coupling", "program": "dft", "known_error": "In our tests on 150 semiconductors to which it gave 1 to 4 eV, HSE06 missed the measured gap by 0.3 eV on average, and was up to about 1 eV too narrow in ionic ones."}, "notes": ["HSE06's band edges were sought on its k-mesh, at points where the ground state's bands lie at or near their edges, and where its own levels pointed to a narrower gap. So a place that symmetry doesn't fix is usually taken from those bands, and is only rough.", "The change that spin–orbit coupling makes to the gap is from HSE06 made self-consistent with it.", "In our tests on 16 gaps under 4 eV, HSE06 with the coupling was 0.2 eV narrower than measured on average, and it can be 1 eV narrower in an ionic crystal.", "Coordinates of k are in the reciprocal axes of the conventional cell."], "values": {"band_gap_eV": 2.14, "gap_type": "indirect", "valence_top_at": "Γ", "conduction_bottom_at": "zone-boundary point k = (0, 0, 0.5)", "least_direct_gap_eV": 2.19, "least_direct_gap_at": "near k = (0.15, −0.17, 0.03)", "band_gap_with_spin_orbit_eV": 2.09, "least_direct_gap_with_spin_orbit_eV": 2.14}, "structure": {"cell": {"a": 7.716, "b": 8.872, "c": 13.251, "alpha": 73.02, "beta": 88.76, "gamma": 85.9}, "sites": [["Tl", "2i", 0.0035, 0.278, 0.3834], ["Tl", "2i", 0.2494, 0.5902, 0.9169], ["Tl", "2i", 0.2819, 0.0278, 0.9316], ["Tl", "2i", 0.4347, 0.2391, 0.522], ["Ta", "2i", 0.1644, 0.8887, 0.3105], ["Ta", "2i", 0.3824, 0.631, 0.198], ["S", "2i", 0.0295, 0.3208, 0.616], ["S", "2i", 0.0966, 0.9337, 0.7484], ["S", "2i", 0.1028, 0.5589, 0.1532], ["S", "2i", 0.1081, 0.8003, 0.1318], ["S", "2i", 0.1322, 0.1381, 0.1693], ["S", "2i", 0.2296, 0.9593, 0.4571], ["S", "2i", 0.2307, 0.5989, 0.3903], ["S", "2i", 0.3826, 0.5156, 0.685], ["S", "2i", 0.4583, 0.3467, 0.257], ["S", "2i", 0.4666, 0.8675, 0.2465], ["S", "2i", 0.4813, 0.2994, 0.9636]], "relaxed_in": "r²SCAN+rVV10", "starting_structure": "a measured one from the Crystallography Open Database"}, "ground_state": {"method": "r²SCAN+rVV10", "program": "dft", "energy_above_hull_meV_per_atom": 0, "band_gap_eV": 1.59, "band_gap_with_spin_orbit_eV": 1.54, "magnetic_order": "none"}, "notes_on_the_results": {"notes": ["At their nearest, the two edges' k-points lie 0.25 Å⁻¹ apart."]}, "run_times": {"this_property": ["HSE06 single point with band energies (34 atoms, 8 k-points, bands at 8 k-points): 45 s on 32 vCPUs (AMD EPYC).", "HSE06 single point with band energies (34 atoms, 8 k-points, bands at 4 k-points): 41 s on 32 vCPUs (AMD EPYC).", "HSE06+SOC single point with band energies (34 atoms, 8 k-points, bands at 4 k-points): 4.8 min on 32 vCPUs (AMD EPYC).", "Together these used 3.3 vCPU-hours."]}}